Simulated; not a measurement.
{"property": "adsorption energy", "adsorbate": "H2O2", "adsorbate_name": "hydrogen peroxide", "adsorbate_formula": "H2O2", "surface": "bare rutile TiO₂(110)", "series": ["Adsorption of oxidants on bare rutile TiO₂(110), changing the oxidant", "Adsorption of H2O2 on rutile TiO₂(110), changing how the surface is ended"], "definition": "The energy of the slab with one adsorbate, less those of the relaxed clean slab and the free adsorbate, so that a negative one means binding. It has no zero-point, thermal or spin–orbit term.", "method": "Plane-wave PAW DFT, with a dipole correction and Gaussian smearing of 0.01 eV, extrapolated to none. r²SCAN+rVV10 relaxed the slabs at a cutoff of 570 eV with a shifted 2×2 mesh. rev-vdW-DF2, RPBE-D3, HSE06-D3 and ωB97M-V are self-consistent single points on those structures, at 510 eV (570 for ωB97M-V). D3 is the dftd3 library's, with zero damping for RPBE and Becke–Johnson damping for HSE06. The free adsorbate is in a box, at Γ. The DFT code's cutoffs are the middle of a smooth edge, and its single points have its search for lower electronic states. The slab's runs have no spin, and that with the adsorbate was tested for a magnetic state.", "slab": "The slab was cut from the bulk crystal, with 3 trilayers, of which the lowest is held. Its back has split water, which stands in for the crystal below. Its cell has 78 O, 12 H and 36 Ti, and one adsorbate on one side, which is 0.87 per nm².", "search": "The learned potential PET-MAD with D3 proposed poses from 80 starts and 48 further moves. DFT took a few steps in 10 trials, and went on to relax 4. The search was for the whole molecule, and didn't look for its reactions, whose products may lie much lower. Starts were put in contact, so a barrier may lie between the gas and a structure here.", "known_errors": "Against 25 measured energies of small molecules on bare MgO, TiO₂ and ZnO, r²SCAN+rVV10 passed our check. It missed them by 0.12 eV on average (20% of their mean), always binding too strongly, and changes between like cases by 0.08 eV (23%). The other methods' errors in the energies were 9% in rev-vdW-DF2, 17% in RPBE-D3, 24% in HSE06-D3 and 19% in ωB97M-V. In 76 adsorptions of molecules on silicon and, less often, its oxide and nitride, mostly weak ones, the mean differences from our values corrected to CCSD(T) were 8% (0.05 eV) for r²SCAN+rVV10, 10% for rev-vdW-DF2, 12% for ωB97M-V, 15% for RPBE-D3 and 17% for HSE06-D3. In 70 random cases, two searches that were at least as thorough as this one differed by over 0.05 eV in five (by up to 1.2 eV, or about 50%), and in a sixth only one of them found a minimum with the molecule whole. So a lower structure is missed in a few per cent or more. In 25 cases, 1.3 to 2 times the area moved the energy by 0.02 eV on average (1%), and 0.19 at most. In 27 cases on nine crystalline faces, a slab half as thick again moved it by 0.01 eV on average (1%) and 0.08 at most, but on rutile TiO₂(110) the thickness moved it by up to 0.3 eV (12%).", "notes": ["Binding on this face swings with the number of layers. On the bare slab, split water is bound about 0.1 eV (8%) more strongly than the mean for six and seven layers, and NH₃ within 2% of it. The slab's highest filled level lies in its lower half, about 0.3 eV inside the upper half's gap."], "adsorption_energy_eV": {"r²SCAN+rVV10": -1.24, "rev-vdW-DF2": -1.07, "RPBE-D3": -0.88, "HSE06-D3": -1.11, "ωB97M-V": -1.17}, "agreement": "The 5 functionals agree on the sign. They span 0.36 eV, or 29% of r²SCAN+rVV10's value.", "log10_of_the_desorption_rate_per_s": {"about": "Only an estimate, which takes the binding energy for the barrier. Its prefactor of 1e15 per second is assumed, and could be off by two or three powers of ten. Each 0.1 eV of error in the energy is about another, and r²SCAN+rVV10 mostly binds too strongly, so the true rate is probably higher, and may lie outside the range. A reaction may come first.", "150 °C": {"r²SCAN+rVV10": 0, "range_over_the_functionals": [0, 5]}, "300 °C": {"r²SCAN+rVV10": 4, "range_over_the_functionals": [4, 7]}}, "in_r²SCAN+rVV10": {"geometry": {"about": "A bond here is a distance within 0.4 Å of the sum of two covalent radii, or 0.3 Å with H.", "binding": "1 of its O is bonded to 1 Ti of the surface. It donates 1 hydrogen bond.", "bonds_to_the_surface": {"adsorbate O (which had bonds to 1 H and 1 O) to surface Ti (which had bonds to 5 O)": {"ang": [2.2], "bond_index_ICOBI": [0.28]}}, "hydrogen_bonds_ang": [{"adsorbate O–H···O": 1.71}], "height_of_its_lowest_O_over_the_outermost_O_ang": 0.78, "its_most_changed_bonds_free_and_adsorbed_ang": {"O–H": [[0.965, 1.006], [0.966, 0.969]], "O–O": [[1.451, 1.453]]}, "angles_free_and_adsorbed_deg": {"at its bonded O": [[100.2], [101.2]]}, "largest_move_in_the_slab_but_for_H_ang": {"O": 0.21}, "shortest_distance_to_its_periodic_images_ang": 8.91}, "parts_of_the_energy_eV": {"straining_the_slab": 0.26, "straining_the_adsorbate": 0.08, "joining_the_two_in_those_shapes": -1.58}, "rVV10's_term_within_the_whole_eV": -0.22, "bader_charges_e": {"net_on_the_adsorbate's_atoms": 0.04, "at_its_closest_bonds_before_and_after": {"adsorbate O (which had bonds to 1 H and 1 O)": [-0.57, -0.66], "surface Ti (which had bonds to 5 O)": [2.33, 2.35]}}, "dipole_of_the_free_adsorbate_debye": 1.75, "shift_of_the_vacuum_level_on_adsorption_eV": -0.41, "vibrations": {"about": "Harmonic and unscaled. The slab is fixed but for atoms bonded to the adsorbate (unless 6.5 or more times as heavy as their partner), so some modes are partly the slab's. The zero-point change is with all of it fixed. The adsorbed list has only modes with over 12% of their kinetic energy on the adsorbate. Modes against the surface are rough, and those under 100 cm⁻¹ aren't listed.", "free_per_cm": [3758, 3757, 1439, 1333, 942, 377], "adsorbed_per_cm": [3732, 2998, 1535, 1343, 942, 878, 387, 375, 319, 276, 263, 228, 199], "change_of_zero_point_energy_on_adsorption_eV": 0.06}, "other_relaxed_structures": [{"binding": "2 of its O are each bonded to 1 Ti of the surface. It donates 2 hydrogen bonds.", "closest_bonds": ["adsorbate O (which had bonds to 1 H and 1 O) to surface Ti (which had bonds to 5 O), 2.36 Å", "adsorbate O (which had bonds to 1 H and 1 O) to surface Ti (which had bonds to 5 O), 2.37 Å"], "energy_from_the_same_zero_eV": -1.21}], "structure": {"about": "In Å, from the slab's nearest atom, with z along the outward normal.", "cell_ang": [[10.972, 0.0, 0.0], [3.312, 10.46, 0.0], [0.0, 0.0, 27.0]], "adsorbate": ["O -1.45 2.11 0.78", "O -0.51 3.06 1.34", "H -0.87 1.28 0.72", "H -1.13 3.65 1.79"], "nearest_atoms_of_the_slab": ["O 0.00 0.00 0.00", "Ti -1.84 2.49 -1.36", "O -2.33 0.60 -1.19", "O 0.14 2.37 -1.32", "Ti 1.30 0.75 -1.11", "O -1.36 4.33 -1.12", "Ti -1.12 -1.02 -1.09", "O -3.75 2.59 -1.12", "Ti 0.55 4.21 -1.44", "O 2.44 1.63 -0.02", "O -3.73 5.08 0.00", "O -2.30 -1.86 0.00", "O -1.37 6.83 0.00", "O 0.11 -0.19 -2.56", "Ti -4.22 0.74 -1.45"]}}, "orbital_levels_from_the_vacuum_eV": {"about": "A thin slab's edges differ from a thick crystal's, and may be those of either face. An empty level within 1.2 eV of the vacuum is left out.", "r²SCAN+rVV10": {"clean_slab_over_the_whole_zone": {"highest_filled": -7.53, "lowest_empty": -5.3}, "free_adsorbate": {"highest_filled": -6.84}, "clean_slab_on_the_mesh": {"highest_filled": -7.59, "lowest_empty": -5.22}, "with_the_adsorbate_on_the_mesh": {"highest_filled": -7.18, "lowest_empty": -4.79, "shares_of_those_on_the_adsorbate": [0.0, 0.0]}}, "HSE06": {"clean_slab_over_the_whole_zone": {"highest_filled": -8.26, "lowest_empty": -4.88}, "free_adsorbate": {"highest_filled": -7.98}, "clean_slab_on_the_mesh": {"highest_filled": -8.33, "lowest_empty": -4.82}, "with_the_adsorbate_on_the_mesh": {"highest_filled": -7.92, "lowest_empty": -4.4, "shares_of_those_on_the_adsorbate": [0.0, 0.0]}}}, "runs_below": "They are those on the slab with its adsorbate, and any that ran out of memory. The references' had like inputs, and are left out with their warnings. The first steps were stopped after six on purpose, which the DFT code can call a failure.", "run_times": ["search for poses with the learned potential PET-MAD-S 1.6.0 and D3 (130 atoms): 1,750 s on 16 vCPUs (AMD EPYC).", "r²SCAN+rVV10 first steps from several poses in the DFT code, 3 runs (130 atoms): 351 to 2,074 s each on 8 vCPUs (AMD EPYC, Intel Xeon).", "r²SCAN+rVV10 relaxation, 4 runs (130 atoms): 194 to 542 s each on 8 vCPUs (AMD EPYC, Intel Xeon).", "r²SCAN+rVV10 forces at displaced structures, for vibrations, in the DFT code (130 atoms): 6,309 s on 8 vCPUs (Intel Xeon).", "r²SCAN+rVV10 single point, 2 runs (130 atoms): 351 to 453 s each on 16 vCPUs (AMD EPYC, Intel Xeon).", "rev-vdW-DF2 and RPBE single points (130 atoms): 197 s on 8 vCPUs (Intel Xeon).", "run in the DFT code that needed more memory, 2 runs: 645 to 1,338 s each on 8 vCPUs (AMD EPYC).", "HSE06 single point (130 atoms): 812 s on 16 vCPUs (AMD EPYC).", "ωB97M-V single point (130 atoms): 2,273 s on 16 vCPUs (AMD EPYC)."]}